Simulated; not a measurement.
{"formula": "Mn2GaCr3S8", "space_group": "R-3m", "property": "magnetic ground state among collinear orders", "method": {"name": "r²SCAN", "program": "dft", "known_error": "On insulators without a U in our tests, it told rightly whether a magnet has a net moment or is an antiferromagnet in 124 of 135, missed measured ordered moments by 0.4 μB on average, and gave an order to 9 of 22 that really have none. Its competing phases and elements may have used one too. Put on one zero, their energies agreed within 0.13 meV per atom in nine of ten, but about one magnetic run in fifty ended in another state."}, "notes": ["The moments are spins alone, and a site's is that within a sphere whose radius is about 0.4 of its atom's shortest bond.", "A label such as S1 counts that element's sites, in the structure's order."], "caution": "Some of these results are doubtful; see the notes after them.", "structure": {"cell": {"a": 7.166, "c": 17.578}, "sites": [["Mn", "6c", 0, 0, 0.3752], ["Ga", "3a", 0, 0, 0], ["Cr", "9d", 0.5, 0, 0.5], ["S", "6c", 0, 0, 0.2384], ["S", "18h", 0.1532, 0.8468, 0.088]], "relaxed_in": "r²SCAN", "starting_structure": "a calculated one from the Materials Project"}, "values": {"magnetic_order": "antiferromagnetic", "kind_of_order_is_decided_in_this_method": true, "net_moment_μB_per_formula_unit": 0.0, "site_moments_μB": {"Mn": [4.12, -4.12], "Cr": [2.81, -2.81], "S1": [0.08, -0.08], "S2": [0.04, -0.04]}, "list_of_orders": [{"order": "the ground state's order (spins opposed in none of the Cr–Cr pairs at 3.59 Å and 1/3 of the Cr–Mn pairs at 4.21 Å)", "energy_meV_per_magnetic_atom": -12.4}, {"order": "spins opposed in none of the Cr–Cr pairs at 3.59 Å and half of the Cr–Mn pairs at 4.21 Å", "energy_meV_per_magnetic_atom": -5.3}, {"order": "spins opposed in none of the Cr–Cr pairs at 3.59 Å and 2/3 of the Cr–Mn pairs at 4.21 Å", "energy_meV_per_magnetic_atom": -1.5}, {"order": "parallel spins", "energy_meV_per_magnetic_atom": 0}, {"order": "Cr opposed to Mn (spins opposed in none of the Cr–Cr pairs at 3.59 Å and all of the Cr–Mn pairs at 4.21 Å)", "energy_meV_per_magnetic_atom": 6.5}]}, "ground_state": {"method": "r²SCAN", "program": "dft", "energy_above_hull_meV_per_atom": 22}, "notes_on_the_results": {"notes": ["By their coarse meshes of k-points, the list's energies can be several meV off.", "Spins are parallel out to 3.58 Å, and opposed in 1/3 of the Cr–Mn pairs at 4.20 Å and in 3/4 of the Mn–Mn pairs at 4.39 Å. The spins form (001) layers 1.5 to 2.2 Å apart, three up and three down.", "This is the lowest state found from nine collinear starts. The list's distances and energies, per Mn or Cr atom, are from rougher runs with fewer k-points, on the structure relaxed from parallel spins. With the two compared states relaxed and with the full k-points, this state lies 13.2 meV per Mn or Cr atom below parallel spins. The list leaves out further states, from +8.4 up.", "Without a U, the gap in r²SCAN of a compound with moments on an open d shell can be several times too narrow."]}}